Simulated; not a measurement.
{"formula": "PuAl3", "space_group": "Pm-3m", "property": "electric field gradients and quadrupole couplings", "method": {"name": "r²SCAN", "program": "dft", "known_error": "In our tests on 74 crystals, none a known magnet or with a U, 83 quadrupole couplings lay typically 10% from the measured ones, but small ones can be far off, and in four salts with nearly degenerate d orbitals Fe's Mössbauer splittings were mostly 1.6 to 3 times too large."}, "notes": ["The gradients are for atoms at rest. Vzz is the tensor's principal value of largest size. A coupling is the size of eQVzz/h, for the isotope's tabulated quadrupole moment Q (Stone, IAEA, INDC(NDS)-0833, 2021).", "Spin–orbit coupling is left out, which can move the gradients at and beside Pu. In our tests it moved some heavy elements' by next to nothing, and Bi's in Bi₂Se₃ by over half.", "The remaining notes are on the crystal's structure and ground state.", "A real form can lie above another if it is made at high pressure or temperature. DFT can also misrank two forms, as r²SCAN puts rutile above anatase, and hcp Co above bcc.", "A partly filled 5f shell has several states in r²SCAN, and a calculation can end in one that is up to 0.1 eV per atom above the lowest, with another gap and another ranking of the magnetic orders. In our tests, r²SCAN's volumes for metals with moments on plutonium ran from 6% too small to 10% too large.", "The ground state's moments on plutonium are the spins alone, without the orbital moments that spin–orbit coupling brings. The real moments on plutonium, and their order, may be quite different, and in many such metals they vanish.", "DFT can miss strong correlation in the 5f bands of plutonium, so the real states at the Fermi level may be quite different.", "r²SCAN can give a metal moments that are too large, or that the real one lacks, and can choose the wrong order."], "caution": "The crystal's structure or ground state is in some doubt; see the notes after the results.", "values": {"sites": {"Pu": {"Vzz_1e21_V_per_m2": null}, "Al": {"Vzz_1e21_V_per_m2": 2.36, "asymmetry": 0.36, "Vzz_axis": "along ⟨100⟩", "isotope": "27Al", "quadrupole_coupling_size_MHz": 8.36, "highest_NQR_line_MHz": 2.45}}}, "structure": {"cell": {"a": 4.257}, "sites": [["Pu", "1a", 0, 0, 0], ["Al", "3c", 0, 0.5, 0.5]], "relaxed_in": "r²SCAN", "starting_structure": "a calculated one from the Materials Project"}, "ground_state": {"method": "r²SCAN", "program": "dft", "energy_above_hull_meV_per_atom": 19, "magnetic_order": "antiferromagnetic"}, "notes_on_the_results": {"notes": ["In 10²¹ V/m², Vzz comes out as +19.5 (asymmetry 0.00) at Pu. That isn't given as a value, since the f shell may be partly filled, and this calculation can't be relied on for which of its orbitals are filled.", "By Löwdin's projections, Al's p orbital along the axis of Vzz holds 0.55 electrons, and the two across it 0.66 each on average. These counts move charge from anions to cations, so they compare only between sites with like neighbours, and to about 0.03 electron. In our tests an imbalance of under 0.2 electron followed the gradient poorly.", "The gradients are those of the magnetic state, whose order, uneven filling of the orbitals or slight distortion can give a site a gradient or an asymmetry that the structure's symmetry forbids. Where it makes a site's atoms differ, the largest is given. Vzz runs from +2.17 to +2.36 at Al. An NQR line leaves out the hyperfine field of that order, which would split it.", "The remaining notes are on the crystal's structure and ground state.", "The crystal lies 19 meV per atom above another structure of this formula, one from the Materials Project in space group R-3m.", "In its magnetic order, a distortion strains the crystal by up to 1.1%, which is averaged out in the structure that is given.", "Spin–orbit coupling takes the ground state's density of states at the Fermi level from 0.80 to 0.97 per eV per atom. So large a change may come from a sharp peak, and is then unreliable."]}, "run_times": {"this_property": ["r²SCAN single point with electric field gradients, 2 runs (8 atoms, spin-polarised): 54 s (1,296 k-points) and 56 s (2,560 k-points) on 16 vCPUs (AMD EPYC).", "r²SCAN single point (8 atoms, 588 k-points, spin-polarised): 60 s on 4 vCPUs (AMD EPYC).", "Together these used 33 vCPU-minutes."]}}